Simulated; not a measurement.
{"formula": "Ba2SrIn2", "space_group": "P4/mbm", "property": "electric field gradients and quadrupole couplings", "method": {"name": "r²SCAN", "program": "dft", "known_error": "In our tests on 74 crystals, none a known magnet or with a U, 83 quadrupole couplings lay typically 10% from the measured ones, but small ones can be far off, and in four salts with nearly degenerate d orbitals Fe's Mössbauer splittings were mostly 1.6 to 3 times too large."}, "notes": ["The gradients are for atoms at rest. Vzz is the tensor's principal value of largest size. A coupling is the size of eQVzz/h, for the isotope's tabulated quadrupole moment Q (Stone, IAEA, INDC(NDS)-0833, 2021).", "Spin–orbit coupling is left out, which can move the gradients at and beside In. In our tests it moved some heavy elements' by next to nothing, and Bi's in Bi₂Se₃ by over half."], "caution": "Some of these results are doubtful; see the notes after them.", "values": {"sites": {"Ba": {"Vzz_1e21_V_per_m2": 9.61, "asymmetry": 0.12, "isotope": "137Ba", "quadrupole_coupling_size_MHz": 54.9, "highest_NQR_line_MHz": 27.5}, "Sr": {"Vzz_1e21_V_per_m2": 4.22, "asymmetry": 0.18, "isotope": "87Sr", "quadrupole_coupling_size_MHz": 31.1, "highest_NQR_line_MHz": 5.17}, "In": {"Vzz_1e21_V_per_m2": -10.5, "asymmetry": 0.26, "Vzz_axis": "at right angles to c (towards a neighbouring In)", "isotope": "115In", "quadrupole_coupling_size_MHz": 196, "highest_NQR_line_MHz": 32.5}}}, "structure": {"cell": {"a": 9.065, "c": 5.299}, "sites": [["Ba", "4g", 0.1724, 0.6724, 0], ["Sr", "2b", 0, 0, 0.5], ["In", "4h", 0.3854, 0.8854, 0.5]], "relaxed_in": "r²SCAN", "starting_structure": "a calculated one from the Alexandria database"}, "ground_state": {"method": "r²SCAN", "program": "dft", "energy_above_hull_meV_per_atom": 60, "magnetic_order": "ferrimagnetic", "kind_of_order_is_decided_in_this_method": false}, "notes_on_the_results": {"notes": ["At In, a coarser mesh of k-points changes the gradient by 8%.", "At Ba and Sr, a coarser mesh of k-points may change the gradient by up to a quarter, or by 0.04 × 10²¹ V/m² where it is small.", "The gradients are those of the magnetic state, whose order, uneven filling of the orbitals or slight distortion can give a site a gradient or an asymmetry that the structure's symmetry forbids. Where it makes a site's atoms differ, the largest is given. Vzz runs from −10.5 to −8.3 at In, from +8.87 to +9.61 at Ba and from +3.39 to +4.22 at Sr. An NQR line leaves out the hyperfine field of that order, which would split it.", "The remaining notes are on the crystal's structure and ground state.", "The crystal's relaxation moved far from the starting structure.", "Another structure of this formula, one from Alexandria in space group C2/m, lies 39 meV per atom below the crystal.", "The magnetic order is undecided, since a rougher run with opposed spins, which are slight within the atomic spheres, ended near or below parallel spins and wasn't followed up. DFT often gives a metal weak moments that the real one lacks, so this one's may not be real.", "In its magnetic order, a distortion shifts atoms by up to 0.03 Å, which is averaged out in the structure that is given."]}, "run_times": {"this_property": ["r²SCAN single point with electric field gradients, with its SCF unconverged, 2 runs (20 atoms, 216 k-points, spin-polarised): 6.9 to 7.9 min each on 16 vCPUs.", "r²SCAN single point with electric field gradients (20 atoms, 216 k-points, spin-polarised): 4.5 min on 32 vCPUs (AMD EPYC).", "r²SCAN single point with electric field gradients (20 atoms, 108 k-points, spin-polarised): 13 min on 16 vCPUs (Intel Xeon).", "r²SCAN single point (20 atoms, 108 k-points, spin-polarised): 11 min on 16 vCPUs (Intel Xeon).", "Together these used 13 vCPU-hours."]}}